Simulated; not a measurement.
{"formula": "Sr2YAgCu2O7", "space_group": "Ima2", "property": "magnetic moments under pressure", "method": {"name": "r²SCAN, from cells of slightly less and more volume with the shape and atoms relaxed, at 0 K", "program": "dft", "known_error": "In our tests of r²SCAN on three strongly magnetic metals, the net moment's fall with pressure was within 12% of the measured one in two of them, but three times too small in YFe₂, and in 29 crystals whose d ln m/d ln V was 1 or more, another meta-GGA found no magnetic order in half, and typically differed by a factor of two in the rest."}, "notes": ["The remaining notes are on the crystal's structure and ground state.", "r²SCAN binds monovalent Cu in oxides too weakly against divalent Cu and the metal, by about 0.1 eV for each Cu atom in our test against measurement. So it makes Cu₂O unstable against CuO and Cu, though the real one is stable.", "Without a U, r²SCAN can turn an insulating oxide or halide with moments into a metal.", "r²SCAN can give a metal moments that are too large, or that the real one lacks, and can choose the wrong order."], "caution": "Some of these results are doubtful; see the notes after them.", "values": {"log_moment_slope_with_log_volume": 1.51, "hydrostatic_bulk_modulus_GPa": 127}, "structure": {"cell": {"a": 23.729, "b": 5.328, "c": 5.335}, "sites": [["Ag", "4b", 0.25, 0.0163, 0], ["Sr", "8c", 0.1507, 0.5005, 0.0128], ["Y", "4a", 0, 0, 0.5102], ["Cu", "8c", 0.0728, 0.0002, 0.0108], ["O", "4b", 0.25, 0.0293, 0.5792], ["O", "8c", 0.0604, 0.2499, 0.7604], ["O", "8c", 0.061, 0.7498, 0.2603], ["O", "8c", 0.1636, 0.0031, 0.0118]], "relaxed_in": "r²SCAN", "starting_structure": "a calculated one from the Alexandria database"}, "ground_state": {"method": "r²SCAN", "program": "dft", "energy_above_hull_meV_per_atom": 77, "magnetic_order": "antiferromagnetic"}, "notes_on_the_results": {"notes": ["With 2% less and more volume (steps of 0.02 in ln V), and the shape and atoms relaxed, in the same magnetic order, the pressure changes by +2.67 and −2.41 GPa, which is a bulk modulus of 127 GPa. Each 1% of volume changes a by 0.34%, b by 0.33% and c by 0.33%.", "The integral of the spin density's size, which is 0.09 μB per atom, changes by −3.00% when squeezed and by +3.05% when stretched, so d ln m/d ln V is 1.51.", "Its elastic constants didn't settle whether the structure is mechanically stable, and these results are for it with its symmetry kept."]}, "run_times": {"this_property": ["r²SCAN relaxation in a fixed cell, 6 runs (26 atoms, 320 k-points, spin-polarised): from 3.8 min (2 steps) to 12 min (4 steps) on 16 vCPUs, summing to 39 min."]}}